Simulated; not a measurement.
{"formula": "Cs3NaZn2H8", "space_group": "P-3m1", "property": "band gap", "method": {"name": "HSE06, without phonons or spin–orbit coupling, but for the values that name the coupling", "program": "dft", "known_error": "In our tests on crystals other than halides to which it gave 4 to 6 eV, HSE06 missed 14 measured band gaps by 0.4 eV on average, nearly always too narrow, and 28 edges of absorption by as much, either way."}, "structure": {"cell": {"a": 6.13, "c": 8.225}, "sites": [["Cs", "1a", 0, 0, 0], ["Cs", "2d", "1/3", "2/3", 0.3025], ["Na", "1b", 0, 0, 0.5], ["Zn", "2d", "1/3", "2/3", 0.7376], ["H", "2d", "1/3", "2/3", 0.9347], ["H", "6i", 0.1867, 0.8133, 0.6645]], "relaxed_in": "r²SCAN", "starting_structure": "a calculated one from the Alexandria database"}, "values": {"band_gap_eV": 4.8, "gap_type": "direct", "valence_top_at": "Γ", "conduction_bottom_at": "Γ", "least_direct_gap_eV": 4.8, "band_gap_with_spin_orbit_eV": 4.8}, "ground_state": {"method": "r²SCAN", "program": "dft", "energy_above_hull_meV_per_atom": 6, "band_gap_eV": 4.17, "magnetic_order": "none"}, "notes_on_the_results": {"notes": ["Spin–orbit coupling doesn't change the gap in r²SCAN on this structure, and so is taken not to change HSE06's."]}, "run_times": {"this_property": ["HSE06 single point with band energies (14 atoms, 18 k-points, bands at 3 k-points): 13 s on 16 vCPUs (Intel Xeon).", "r²SCAN+SOC single point with band energies (14 atoms, 36 k-points, with a search for the band edges over many further k-points): 7 s on 16 vCPUs (Intel Xeon).", "Together these used 5.3 vCPU-minutes.", "Of these, the runs added for a study of the band edges with spin–orbit coupling (methods run: r²SCAN+SOC) used 1.9 vCPU-minutes.", "A calculation may also rest on runs that weren't added for it."]}}